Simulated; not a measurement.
{"material": "amorphous Sb₂₆Ge₈S₆₆", "nominal_atomic_percent": {"Ge": 8.0, "S": 66.0, "Sb": 26.0}, "how_its_cells_were_made": "A learned potential (a NEP) cooled 6 melts of about 100 atoms (starting temperature 1200 K) at 0.7 K/ps, under 0.3 GPa, and another, PET-MAD, annealed them. VASP, in r²SCAN+rVV10 without spin, then relaxed each glass's atoms and volume at 0 K. The melts were cooled under a load, which was chosen to bring six trial glasses near their measured densities. So fast a quench leaves more disorder than a real glass has, and the composition may really crystallise or unmix.", "cell": "Number 3 of 6. One cell's values scatter about the glass's.", "atoms_in_the_cell": {"Ge": 8, "S": 66, "Sb": 26}, "structure": {"method": "A learned potential's quench, last relaxed in r²SCAN+rVV10 by our DFT code.", "cubic_cell_side_angstrom": 13.9, "positions_angstrom": {"Ge": [[12.61, 11.23, 1.86], [13.48, 8.77, 3.31], [13.04, 3.98, 8.54], [3.22, 12.43, 9.25], [6.75, 9.65, 3.67], [5.57, 6.46, 9.98], [9.32, 9.46, 10.49], [6.44, 1.69, 4.15]], "S": [[10.87, 4.55, 9.1], [2.76, 10.39, 10.1], [2.79, 11.77, 4.79], [9.85, 12.95, 4.0], [13.27, 11.8, 5.7], [10.51, 13.26, 11.07], [8.46, 10.14, 12.4], [8.27, 5.65, 6.41], [1.6, 13.3, 7.96], [7.38, 2.0, 11.91], [10.99, 2.58, 12.07], [4.77, 9.89, 13.61], [5.06, 3.4, 3.74], [12.79, 3.71, 4.33], [0.39, 9.38, 8.13], [2.0, 4.95, 3.77], [11.1, 8.64, 6.49], [2.39, 2.77, 12.36], [4.64, 8.91, 3.45], [8.35, 8.13, 3.83], [8.73, 10.68, 8.71], [11.53, 9.48, 10.71], [8.85, 7.42, 9.62], [13.12, 1.81, 8.12], [7.78, 0.05, 9.13], [8.51, 4.62, 3.16], [1.92, 1.32, 4.77], [11.26, 3.52, 5.65], [5.38, 13.69, 4.47], [10.59, 13.62, 7.28], [11.6, 9.95, 3.39], [4.11, 13.74, 10.85], [0.58, 2.06, 1.47], [0.87, 8.33, 5.09], [11.6, 11.19, 13.8], [1.36, 12.49, 13.78], [6.13, 7.71, 11.71], [1.28, 5.4, 13.88], [7.48, 10.95, 2.07], [10.51, 8.12, 0.39], [8.18, 1.99, 5.51], [3.82, 0.77, 0.74], [12.86, 13.33, 2.44], [6.9, 4.78, 9.47], [0.76, 4.95, 7.19], [3.43, 5.82, 10.09], [6.55, 1.52, 8.42], [5.46, 7.93, 8.28], [0.46, 0.22, 11.02], [9.8, 2.95, 8.55], [0.58, 4.31, 10.23], [9.57, 0.01, 0.37], [6.52, 10.61, 5.68], [7.23, 1.17, 2.13], [4.43, 5.31, 6.52], [12.03, 6.88, 6.85], [0.65, 10.03, 1.8], [5.09, 4.53, 12.88], [4.85, 12.32, 7.77], [0.74, 10.14, 10.06], [6.44, 6.71, 1.25], [12.17, 6.01, 12.06], [4.11, 2.1, 7.22], [6.39, 12.83, 13.27], [8.72, 5.49, 12.53], [12.97, 6.69, 2.73]], "Sb": [[4.13, 9.93, 5.71], [7.2, 4.52, 0.28], [1.39, 1.68, 9.29], [9.39, 1.46, 10.58], [9.65, 1.15, 2.48], [11.97, 13.8, 5.18], [8.44, 13.48, 6.19], [10.14, 5.6, 4.83], [1.69, 13.82, 2.04], [6.16, 10.86, 11.81], [12.39, 8.94, 12.99], [12.29, 10.77, 7.68], [2.43, 0.35, 12.58], [6.9, 6.14, 4.27], [3.51, 13.78, 6.1], [2.59, 3.43, 0.88], [11.69, 0.35, 13.01], [13.61, 4.04, 12.58], [4.61, 6.94, 13.51], [5.65, 2.87, 10.39], [5.29, 11.77, 1.26], [3.18, 3.46, 5.37], [3.15, 6.88, 7.87], [13.89, 5.94, 4.92], [8.4, 8.49, 7.48], [10.68, 5.69, 0.07]]}}, "density": {"method": "The volume that VASP's r²SCAN+rVV10 gave after the learned potential's quench.", "known_error": "It was about 4% under the measured density in 32 chalcogenide glasses and films.", "g_per_cm3": 3.63}, "thermal_conductivity": {"method": "Calculated by the harmonic theory of Allen and Feldman, in r²SCAN+rVV10 without spin, by our plane-wave PAW DFT code. That relaxed the cell's atoms again at its volume, to 0.003 eV/Å, and found its force constants by perturbation theory, at 300 eV and Γ. They were interpolated to 4×4×4 wavevectors, with the long-ranged forces of the Born charges. A mode's diffusivity sums its couplings to the others by the heat flux, and we gave that sum's delta function a Gaussian's standard deviation of 0.54 meV, which is four spacings of the lower half of the modes. The modes have Bose–Einstein statistics, and the structure is frozen at every temperature. Anharmonicity, the long free paths of sound waves, any electrons' heat and a film's interfaces are left out.", "known_error": "It usually reads low, and it failed its check on changes. For about 35 chalcogenide glasses and films at room temperature, it gave a median of about 0.75 of the measured value, and 0.6 to 1.15 for eight in ten. Most bulk selenides read about 0.7, as did Ge₂Sb₂Te₅, the best-measured film, while one laboratory's films and two Te-rich glasses mostly read high. It followed the changes among bulk Ge–Ga–Se glasses, but among like tellurides it did worse than assuming none. Other temperatures are unchecked, and many such glasses soften or crystallise below 600 K.", "at_300_k_w_per_m_k": 0.188, "along_x_y_and_z_at_300_k_w_per_m_k": [0.169, 0.185, 0.211], "by_temperature_w_per_m_k": {"100 K": 0.153, "150 K": 0.171, "200 K": 0.18, "250 K": 0.185, "300 K": 0.188, "400 K": 0.192, "500 K": 0.193, "600 K": 0.194}}, "dielectric_response": {"method": "Perturbation theory in r²SCAN+rVV10 by our DFT code, on one shifted k-point, with the ions' part from the harmonic modes at Γ. One soft mode can dominate that part in a cell.", "known_error": "These weren't checked against measurements, and defect levels in a quenched cell's gap can inflate them. In 99 chalcogenide cells the electronic constant was a median 6% above that of a method in VASP, and the static one 9%. In this cell, the program warned that the k-points may be too few for this response.", "electronic_dielectric_constant": 7.63, "static_dielectric_constant": 15.9, "mean_born_charges_e": {"Ge": 2.69, "S": -1.62, "Sb": 3.28}}, "run_times": ["r²SCAN+rVV10 relaxation, perturbation theory with a field and Allen–Feldman sums in our DFT code (100 atoms): 641 s on 16 vCPUs (AMD EPYC)."]}